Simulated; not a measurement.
{"formula": "SnB2S4", "space_group": "Cccm", "property": "electronic permittivity and Born charges", "method": {"name": "HSE06 perturbation theory, with the ions held, on the structure from r²SCAN", "program": "dft", "known_error": "In our tests of HSE06 on 19 crystals without moments, the electronic permittivity was typically 2% from the measured one, and at worst 35% too low."}, "notes": ["The indices and the reflectance, at normal incidence, hold well below the gap and above the vibrations, and the polarisability is by Clausius and Mossotti's relation. A single permittivity is a mean over directions, and the single index and the reflectance follow from the mean electronic permittivity. The principal indices are listed lowest first, and the birefringence is their spread.", "Tensors have x along a and y in the plane of a and b, and a Born tensor is that of the atom at its site's listed position, with a row for each direction of the field. An element's sites are numbered in the structure's order.", "The values leave out spin–orbit coupling.", "The remaining notes are on the crystal's structure and ground state.", "The gap in r²SCAN is typically 20 to 30% too narrow, by our tests."], "caution": "Some of these results are doubtful; see the notes after them.", "structure": {"cell": {"a": 5.167, "b": 10.068, "c": 10.076}, "sites": [["Sn", "4a", 0, 0, 0.25], ["B", "8l", 0.0004, 0.2542, 0], ["S", "8k", 0.25, 0.25, 0.1428], ["S", "8l", 0.2439, 0.8923, 0]], "relaxed_in": "r²SCAN", "starting_structure": "a calculated one, made by putting other elements into a structure from the Materials Project or the Crystallography Open Database and relaxing it with the learned potential PET-OMat"}, "values": {"electronic_permittivity": 7.32, "refractive_index": 2.71, "principal_refractive_indices": [2.589, 2.75, 2.775], "birefringence": 0.186, "reflectance_below_the_gap": 0.212, "electronic_polarisability_Å3_per_formula_unit": 21.2, "electronic_permittivity_tensor": [[6.7, 0, 0], [0, 7.7, 0], [0, 0, 7.56]], "born_charges_e": [{"site": "Sn", "mean": 4.41, "tensor": [[2.61, 0, 0], [0, 5.37, 0], [0, 0, 5.26]]}, {"site": "B", "mean": 1.58, "tensor": [[2.9, -0.74, 0], [-0.08, 0.92, 0], [0, 0, 0.92]]}, {"site": "S1", "mean": -1.9, "tensor": [[-2.12, -0.67, 0], [-0.9, -1.89, 0], [0, 0, -1.68]]}, {"site": "S2", "mean": -1.89, "tensor": [[-2.08, 0.7, 0], [0.37, -1.71, 0], [0, 0, -1.87]]}]}, "ground_state": {"method": "r²SCAN", "program": "dft", "energy_above_hull_meV_per_atom": 47, "magnetic_order": "none"}, "notes_on_the_results": {"notes": ["Those differ slightly, which adds to the error of any difference between the runs, and can by itself fail a check.", "The field's first k-mesh was too coarse, so HSE06's response is from a finer one.", "The structure's stability wasn't tested in HSE06. In r²SCAN a vibration at Γ is imaginary, at 27i cm⁻¹.", "The remaining notes are on the crystal's structure and ground state.", "Another structure of this formula, one built by analogy with a form of SrB₂S₄, in space group P2_1/c, lies 27 meV per atom below the crystal."]}, "run_times": {"this_property": ["HSE06 single point (14 atoms, 16 k-points): 13 s on 16 vCPUs (Intel Xeon).", "HSE06 DFPT permittivity and Born charges with their ground state (14 atoms, 16 k-points): 7.1 min on 16 vCPUs (Intel Xeon).", "r²SCAN DFPT permittivity and Born charges with their ground state (14 atoms, 16 k-points): 3.7 min on 4 vCPUs (Intel Xeon).", "r²SCAN DFPT permittivity and Born charges with their ground state (14 atoms, 81 k-points, further k-points of its own for the field's response): 18 s on 16 vCPUs (AMD EPYC).", "HSE06 DFPT permittivity and Born charges with their ground state (14 atoms, 81 k-points, further k-points of its own for the field's response): 92 s on 32 vCPUs (Intel Xeon).", "Together these used 3.1 vCPU-hours."]}}